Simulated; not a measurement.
{"formula": "Zn2GeSe4", "space_group": "I-4", "property": "large polarons", "method": {"name": "r²SCAN, by Fröhlich's model and Feynman's solution of it, from the band masses, the Born charges and the vibrations at Γ", "program": "dft", "known_error": "In our tests on six simple semiconductors and halides, the electrons' coupling lay within 20% of the value that follows from measurements in five (listed by Devreese, arXiv:cond-mat/0004497) and was half of it in CuCl (whose measured phonon we took from memory), and holes, edges of d or f bands and compounds of Pb, Bi or Po weren't tested."}, "notes": ["Spin–orbit coupling is left out. Where an edge is made of the levels of Se, other than s levels, it can change that carrier's mass severalfold, and the other values change with the mass.", "Masses are in electron masses, at the polar phonons' energy from each band edge, and α is the Fröhlich coupling. The model leaves out short-range forces, which can trap a carrier whatever its α.", "Here k is in the reciprocal vectors of the cell that is given.", "The remaining notes are on the crystal's structure and ground state.", "The gap in r²SCAN is typically 20 to 30% too narrow, by our tests."], "caution": "Some of these results are doubtful; see the notes after them.", "values": {"electron_frohlich_coupling": 0.381, "electron_polaron_binding_meV": 10, "electron_polaron_mass_m_e": 0.18, "hole_frohlich_coupling": 0.749, "hole_polaron_binding_meV": 21, "hole_polaron_mass_m_e": 0.68, "mean_longitudinal_polar_phonon_meV": 27}, "structure": {"cell": {"a": 5.485, "c": 11.12}, "sites": [["Zn", "2a", 0, 0, 0], ["Zn", "2c", 0, 0.5, 0.25], ["Ge", "2b", 0, 0, 0.5], ["Se", "8g", 0.2257, 0.2586, 0.631]], "relaxed_in": "r²SCAN", "starting_structure": "a calculated one from the Alexandria database"}, "ground_state": {"method": "r²SCAN", "program": "dft", "energy_above_hull_meV_per_atom": 16, "magnetic_order": "none"}, "notes_on_the_results": {"notes": ["ε∞ is 7.18 and ε₀ is 10.2, and 1/ε∞ − 1/ε₀, as a mean over directions, is 0.0412. The longitudinal polar modes that screen most lie between 15 and 37 meV.", "Electrons, at Γ: the conductivity mass is 0.17, and α uses ⟨√m⟩² = 0.17. Summed over the polar modes, α is 0.38, and with a mean phonon of 27 meV the length √(ħ/2mω) is 28.8 Å. The polaron is bound by 10.5 meV, and its mass is 0.18. Another valley at the zone-boundary point k = (0.5, 0.5, 0), 0.14 eV further from the gap, is left out.", "Holes, at Γ: the conductivity mass is 0.57, and α uses ⟨√m⟩² = 0.65, over 2 bands. Summed over the polar modes, α is 0.75, and with a mean phonon of 27 meV the length √(ħ/2mω) is 14.6 Å. The polaron is bound by 20.8 meV, and its mass is 0.68. With the band's anisotropy, the coupling adds to the polaron's mass, to first order, as α = 1.05 would in a round band. By direction and band, the masses run from about 0.14 to 7.7 or more, so one mass stands for them only roughly. The band is no ellipsoid, and by a rough estimate its warping could change the polaron's mass by a tenth to a fifth.", "Each band within 0.12 eV of an edge is calculated out to 0.4 Å⁻¹ from it, and interpolated smoothly between the calculated directions. The conductivity mass is from the carriers' mean squared speed in those bands, by Boltzmann's weights. Their kT is set to two fifths of the phonons' energy, so that a parabolic band's current would be carried at that energy.", "For the coupling and the range of masses, a band is taken as a parabola in each direction, which understates α and the polaron's mass where it flattens further out. Where it doesn't reach the phonons' energy, the parabola is fitted where it comes nearest to that, and is rough. In the coupling, a split-off band counts by its Boltzmann factor at 300 K, or is left out if it's over 0.04 eV away and flat in some direction. A polaron's mass is the conductivity mass times the factor that Feynman's whole solution gives for the ellipsoid that best fits its band.", "With so narrow a calculated gap, ε∞ and a light band's mass can be far off, and the polarons' values with them.", "The remaining notes are on the crystal's structure and ground state.", "Another structure of this formula, one from the Materials Project in space group I-42m, lies 6 meV per atom below the crystal."]}, "run_times": {"this_property": ["r²SCAN DFPT Γ-point phonons, permittivity and Born charges with their ground state (7 atoms, 128 k-points, further k-points of its own for the field's response): 44 s on 16 vCPUs (AMD EPYC).", "r²SCAN single point with band energies, 5 runs (7 atoms, 75 k-points): from 3 s (bands at 5 k-points) to 7 s (bands at 49 k-points) on 4 vCPUs (AMD EPYC), summing to 20 s.", "r²SCAN single point with band energies (7 atoms, 75 k-points, bands at 169 k-points): 31 s on 4 vCPUs (Intel Xeon).", "Together these used 15 vCPU-minutes."]}}